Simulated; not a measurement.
{"formula": "MgCoNi", "space_group": "Imma", "property": "magnetic ground state among collinear orders", "method": {"name": "r²SCAN", "program": "dft", "known_error": "On metals of V to Ni other than oxides and halides in our tests, it told rightly whether a magnet has a net moment or is an antiferromagnet in 82 of 96, made strong magnets' net moments 14% too large on average, and gave moments to 13 of 22 that have no magnetic order. Its competing phases and elements may have used any of our builds. Put on one zero, their energies agreed within 0.13 meV per atom in nine of ten, but about one magnetic run in fifty ended in another state."}, "notes": ["The moments are spins alone, and a site's is that within a sphere whose radius is about 0.4 of its atom's shortest bond.", "Moments that are too large can reverse the polarisation's sign, as they do in iron.", "r²SCAN puts the magnetic metals Cr, Fe and Co too low in energy beside many of their compounds, so one that has been made can seem unstable, most of all where that element is among its competing phases.", "In our tests r²SCAN made most magnetic metals' net moments too large, a few by over half. A weak moment can be several times too large, and even a large one may not be real."], "caution": "Some of these results are doubtful; see the notes after them.", "values": {"magnetic_order": "ferromagnetic", "kind_of_order_is_decided_in_this_method": true, "net_moment_μB_per_formula_unit": 2.08, "magnetisation_T": 0.61, "site_moments_μB": {"Mg": -0.06, "Co": 1.86, "Ni": 0.52}, "spin_polarisation_at_fermi_level_percent": -39, "list_of_orders": [{"order": "parallel spins", "energy_meV_per_magnetic_atom": 0}, {"order": "spins opposed in none of the Co–Co pairs at 2.33 Å, 1/4 at 4.23 Å and half at 4.96 Å", "energy_meV_per_magnetic_atom": 17.4}, {"order": "spins opposed in none of the Co–Co pairs at 2.33 Å, half at 4.23 Å and all at 4.96 Å", "energy_meV_per_magnetic_atom": 28}, {"order": "spins opposed in none of the Co–Co pairs at 2.33 Å, all at 4.23 Å and none at 4.96 Å", "energy_meV_per_magnetic_atom": 48}, {"order": "spins opposed in all of the Co–Co pairs at 2.33 Å, half at 4.23 Å and all at 4.96 Å", "energy_meV_per_magnetic_atom": 136}]}, "structure": {"cell": {"a": 4.65, "b": 4.962, "c": 6.856}, "sites": [["Mg", "4e", 0, 0.25, 0.6242], ["Co", "4c", 0.25, 0.25, 0.25], ["Ni", "4a", 0, 0, 0]], "relaxed_in": "r²SCAN", "starting_structure": "a calculated one from the Alexandria database"}, "ground_state": {"method": "r²SCAN", "program": "dft", "energy_above_hull_meV_per_atom": 31}, "notes_on_the_results": {"notes": ["By their coarse meshes of k-points, the list's energies can be several meV off.", "The polarisation is averaged over about 0.1 eV, and is negative since it favours the minority spin.", "This is the lowest state found from 12 collinear starts. The list's distances and energies, per Co or Ni atom, are from rougher runs with fewer k-points, on the structure relaxed from parallel spins. With the two compared states relaxed and with the full k-points, the best other state of short period (spins opposed in none of the pairs at 2.33 Å, half at 4.23 Å and all at 4.96 Å) lies 25 meV per Co or Ni atom higher. An order that turns over less often, as with two layers up and two down, or unevenly, as with one spin in four, lies closer to parallel spins, at +17.4 meV per Co or Ni atom in the rougher runs, but isn't counted as the best other state. The list leaves out further states, from +86 up."]}}